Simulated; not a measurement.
{"formula": "Sr2GeSe4", "space_group": "Ama2", "property": "electric field gradients and quadrupole couplings", "method": {"name": "r²SCAN+rVV10", "program": "dft", "known_error": "In our tests on 74 crystals, 83 quadrupole couplings of various elements lay typically 10% from the measured ones, and within 25% four times in five, though small ones can be far off."}, "notes": ["The gradients are for atoms at rest. Vzz is the tensor's principal value of largest size. A coupling is the size of eQVzz/h, for the isotope's tabulated quadrupole moment Q (Stone, IAEA, INDC(NDS)-0833, 2021). A site's number counts its element's sites in the structure's order.", "The remaining notes are on the crystal's structure and ground state.", "The gap in r²SCAN+rVV10 is typically 20 to 30% too narrow, by our tests."], "structure": {"cell": {"a": 10.277, "b": 10.537, "c": 7.426}, "sites": [["Sr", "4a", 0, 0, 0], ["Sr", "4b", 0.25, 0.1921, 0.4456], ["Ge", "4b", 0.25, 0.2749, 0.9635], ["Se", "4b", 0.25, 0.0763, 0.8119], ["Se", "4b", 0.25, 0.4312, 0.7342], ["Se", "8c", 0.0605, 0.2828, 0.1435]], "relaxed_in": "r²SCAN+rVV10", "starting_structure": "a measured one from the Crystallography Open Database"}, "values": {"sites": {"Sr1": {"Vzz_1e21_V_per_m2": -5.71, "asymmetry": 0.04, "isotope": "87Sr", "quadrupole_coupling_size_MHz": 42.1, "highest_NQR_line_MHz": 7.02}, "Sr2": {"Vzz_1e21_V_per_m2": -6.36, "asymmetry": 0.06, "isotope": "87Sr", "quadrupole_coupling_size_MHz": 46.9, "highest_NQR_line_MHz": 7.82}, "Ge": {"Vzz_1e21_V_per_m2": 1.37, "asymmetry": 0.63, "Vzz_axis": "at 55° to its shortest bond (to Se)", "isotope": "73Ge", "quadrupole_coupling_size_MHz": 6.51, "highest_NQR_line_MHz": 1.05}, "Se1": {"Vzz_1e21_V_per_m2": 34.2, "asymmetry": 0.08}, "Se2": {"Vzz_1e21_V_per_m2": 31.3, "asymmetry": 0.19}, "Se3": {"Vzz_1e21_V_per_m2": 34.2, "asymmetry": 0.13}}}, "ground_state": {"method": "r²SCAN+rVV10", "program": "dft", "energy_above_hull_meV_per_atom": 0, "magnetic_order": "none"}, "notes_on_the_results": {"notes": ["By Löwdin's projections, Ge's p orbital along the axis of Vzz holds 0.75 electrons, and the two across it 0.76 each on average. These counts move charge from anions to cations, so they compare only between sites with like neighbours, and to about 0.03 electron. In our tests an imbalance of under 0.2 electron followed the gradient poorly."]}, "run_times": {"this_property": ["r²SCAN+rVV10 single point with electric field gradients (14 atoms, 96 k-points): 37 s on 4 vCPUs (AMD EPYC).", "r²SCAN+rVV10 single point (14 atoms, 96 k-points): 50 s on 4 vCPUs (AMD EPYC).", "Together these used 5.8 vCPU-minutes."]}}